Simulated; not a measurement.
{"formula": "TmNi2B2C", "space_group": "I4/mmm", "property": "relaxed structure and ground state", "method": {"name": "B3LYP", "program": "our DFT code", "in_general": "The crystal is relaxed with density functional theory in our DFT code, a plane-wave PAW code, using B3LYP, a hybrid functional that was fitted to molecules, with a fifth of exact exchange, with spin. DFT starts from a learned potential's guess (PET-MAD or PET-OMat) where that lies near the starting structure, and from the starting structure too where the guess goes far. A few collinear magnetic orders are tried wherever a moment survives, and the relaxation keeps the starting symmetry unless such an order lowers it. All this is at 0 K, for perfectly ordered crystals, without zero-point energy, spin–orbit coupling, a Hubbard U or long-range dispersion forces. Here r²SCAN relaxes each crystal first and searches its magnetic orders. B3LYP then relaxes it again on a coarser k-mesh, and its energy is corrected to the usual mesh by the change that r²SCAN shows between the two. In HSE06, where we tested it, that leaves an error of about 2 meV per atom in an insulator, and up to 20 in a metal. Where both functionals give a crystal no moments and a gap of over 0.15 eV, and r²SCAN shows that the coarser mesh displaces its structure, that is corrected in the same way.", "caveats": ["Elemental Ni's magnetic order and energy are in doubt, since its d orbitals have several states. In our tests in HSE06, a ferromagnet of lower symmetry lay 0.05 eV per atom below the cubic one that was compared.", "Holding 4f in the core can leave false steps in formation energy against La and Lu, which keep it in the valence. We haven't measured them in B3LYP. A frozen 4f shell overstates the lanthanides' contraction. In our r²SCAN tests against measured cells, insulators' volumes were typically 2% too large with Pr or Nd and 1 to 2% too small with Dy to Tm, against 0.5% too large with Y, La or Lu.", "Our PAW files hold the 4f electrons of Tm in the core, as those of a trivalent ion, so its 4f moments and levels are left out unless a method treats that shell by name."]}, "notes": ["Tm is calculated as trivalent, with its 4f electrons held in the core, so their moment and levels are left out. Its PAW file is pslibrary's, regenerated by Quantum ESPRESSO 7.5's atomic code with an added f projector that was set by agreement with VASP.", "Holding 4f in the core can leave false steps in formation energy against La and Lu, which keep it in the valence. We haven't measured them in B3LYP. A frozen 4f shell overstates the lanthanides' contraction. In our r²SCAN tests against measured cells, insulators' volumes were typically 2% too large with Pr or Nd and 1 to 2% too small with Dy to Tm, against 0.5% too large with Y, La or Lu.", "B3LYP began from r²SCAN's result, and ran on a coarser k-mesh. Its energy is corrected to the usual mesh by the change that r²SCAN shows between the two, which in a metal leaves it uncertain by 5 to 20 meV per atom.", "Elemental Ni's magnetic order and energy are in doubt, since its d orbitals have several states. In our tests in HSE06, a ferromagnet of lower symmetry lay 0.05 eV per atom below the cubic one that was compared."], "structure": {"cell": {"a": 3.537, "c": 10.31}, "sites": [["Tm", "2a", 0, 0, 0], ["Ni", "4d", 0, 0.5, 0.25], ["B", "4e", 0, 0, 0.3562], ["C", "2b", 0, 0, 0.5]], "relaxed_in": "B3LYP", "starting_structure": "a calculated one from the Materials Project", "before_relaxation": {"space_group": "I4/mmm", "cell": {"a": 3.493, "c": 10.482}, "sites": [["Tm", "2a", 0, 0, 0], ["Ni", "4d", 0, 0.5, 0.25], ["B", "4e", 0, 0, 0.358], ["C", "2b", 0, 0, 0.5]]}}, "values": {"volume_Å3_per_atom": 10.75, "density_g_per_cm3": 8.24, "formation_energy_eV_per_atom": -0.516, "band_gap_eV": 0.0, "magnetic_order_without_4f_moments": "none"}, "notes_on_the_results": {"notes": ["Relaxed TmNi₂B₂C: space group I4/mmm, 6 atoms in the primitive cell, 10.75 Å³ per atom, 8.24 g/cm³", "Neighbours: Tm has 4 C at 2.50 Å, 8 B at 2.91 Å, 8 Ni at 3.13 Å and 4 Tm at 3.54 Å. Ni has 4 B at 2.08 Å, 4 Ni at 2.50 Å and 4 Tm at 3.13 Å [NiB₄ tetrahedron, angles 106 to 116°]. B has 1 C at 1.48 Å and 4 Ni at 2.08 Å. C has 2 B at 1.48 Å (180° apart) and 4 Tm at 2.50 Å.", "Formation energy: −0.516 eV per atom, from hcp Tm (space group P6_3/mmc, with weak ferrimagnetic 5d moments in B3LYP), ferromagnetic fcc Ni (space group Fm-3m), α-rhombohedral B (space group R-3m) and graphite (space group P6_3/mmc).", "Magnetism: no moments. Tm's 4f moment is left out, since its 4f electrons are held in the core. No lower state with moments came from a search in r²SCAN, or from a start with high spins in B3LYP.", "r²SCAN had relaxed the crystal to 10.49 Å³ per atom.", "Band gap (B3LYP): none, so it is a metal."]}, "run_times": {"this_calculation": ["Our DFT code, r²SCAN single point, 13 runs: from 5 s (6 atoms, 243 k-points) to 18 s (12 atoms, 256 k-points, spin-polarised, light settings) on 4 vCPUs, summing to 2.2 min.", "Our DFT code, r²SCAN relaxation (6 atoms, 576 k-points, 6 steps): 11 s on 4 vCPUs (AMD EPYC).", "Our DFT code, B3LYP single point, 3 runs (6 atoms, 243 k-points): from 28 s to 1.8 min (spin-polarised) on 16 vCPUs, summing to 3.0 min.", "Our DFT code, B3LYP relaxation (6 atoms, 243 k-points, 7 steps): 2.9 min on 16 vCPUs (AMD EPYC).", "Together these used 1.7 vCPU-hours."]}}